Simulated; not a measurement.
{"formula": "Cu2ZnSiSe2S2", "space_group": "C2", "property": "point defect", "of": {"defect": "interstitial H"}, "method": {"name": "HSE06 supercell at one k-point, with the atoms held where r²SCAN left them after a search in PBEsol, and corrected for its size", "program": "VASP 6.6.1, with our DFT code for the band gap and the permittivities, and pydefect 0.10.1 for the correction", "known_error": "Hydrogen's levels were 0.09 eV from measured ones on average in eight semiconductors."}, "notes": ["Charges from +1 to −1 were calculated, in a supercell of 48 atoms whose images lie 10.1 Å apart. There, at one mean-value k-point, away from Γ, VASP relaxed 13 defect structures with PBEsol, and then, with r²SCAN, the best at each charge that the defect held. A relaxation stops, often at its first step in the second functional, once it is predicted to gain under 4 meV more in the first or 8 meV in the second, and that gain is counted. One that runs out of steps may have up to 50 meV left. The size correction (after Kumagai and Oba) uses a static permittivity of 9.2 to 10.2 by axis.", "Only its likeliest places were calculated, so a lower one may have been missed. Only the nearest neighbours are listed, so longer bonds may be left out.", "The remaining notes are on the crystal's structure and ground state.", "r²SCAN puts Cu's and Ag's filled d levels too high, so such a compound's gap is typically 0.6 to 1.1 eV too narrow, and can close."], "structure": {"cell": {"a": 12.006, "b": 5.363, "c": 5.373, "beta": 116.04}, "sites": [["Cu", "4c", 0.2502, 0, 0.2811], ["Zn", "2a", 0, 0.4911, 0], ["Si", "2b", 0, 0.0148, 0.5], ["Se", "4c", 0.1277, 0.7682, 0.8631], ["S", "4c", 0.1204, 0.2381, 0.3859]], "relaxed_in": "r²SCAN", "starting_structure": "a calculated one from the Open Quantum Materials Database"}, "values": {"host_band_gap_eV": 2.06, "stable_charges": [1, -1], "transition_levels": [{"charges": "+1/-1", "above_valence_band_eV": 0.94, "below_conduction_band_eV": 1.12}]}, "ground_state": {"method": "r²SCAN", "program": "our DFT code", "energy_above_hull_meV_per_atom": 10, "magnetic_order": "none"}, "notes_on_the_results": {"notes": ["VASP then ran HSE06 on three of the defect's structures and on the perfect cell, with the atoms held. Those are the states that were stable in r²SCAN or might become so, and the hybrid hasn't tested any other charge. The valence-band top is the perfect cell's highest level, moved by r²SCAN's step from its k-point to the true top, and the gap of 2.1 eV is HSE06's by our DFT code.", "As the Fermi level rises through the gap, the defect's charge goes from +1 to −1. (+1/−1) lies 0.94 eV above the valence-band top and 1.12 eV below the conduction-band bottom. It takes more than one electron at once (negative U), and there the charge 0 lies 0.83 eV higher by a hydrogen-like estimate.", "Counting from the valence-band top, the study from r²SCAN's energies, in the same gap, has (+1/−1) at 0.89 eV.", "At a charge of +1, it has 1 S at 1.40 Å, and one Cu atom has moved 0.7 Å away from it. At a charge of −1, it has 1 Si at 1.51 Å."]}, "run_times": {"this_property": ["Our DFT code, r²SCAN single point (8 atoms, 60 k-points): 18 s on 4 vCPUs (AMD EPYC 7R13).", "Our DFT code, HSE06 single point with band energies (8 atoms, 5×5×5 k-mesh, bands at 2 k-points): 68 s on 16 vCPUs (AMD EPYC).", "Our DFT code, r²SCAN single point with band energies (8 atoms, 128 k-points, bands at 4 k-points): 18 s on 4 vCPUs (Intel Xeon 6975P-C).", "Our DFT code, r²SCAN DFPT Γ-point phonons, permittivity and Born charges with their ground state (8 atoms, 128 k-points, further k-points of its own for the field's response): 6 s on one H100 GPU.", "pydefect, finite-size charge corrections, 15 runs: 2 to 3 s each on 4 vCPUs, summing to 31 s.", "Its runs, timed or not, include those on the perfect crystal, and the semilocal search for the defect's structures."]}}